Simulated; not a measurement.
{"material": "amorphous SiO₂/largely crystalline HfO₂ with an oxide layer of 75% Ag and 25% Mo", "family": "dipole layers between amorphous silica and largely crystalline hafnia", "design": {"dopant": "Mo", "codopant": "Ag", "share": 75}, "added_cations_1e14_per_cm2": {"Ag": 5.44, "Mo": 1.81}, "method": "Learned potentials made this structure. NEP89 quenched the two films, and PET-MAD relaxed them, and then, with every mass set to 25 u, melted the middle of the stack at 5000 K, held it at 3200 K for 4.5 ps, cooled it to 1400 K in 9 ps and then to 100 K, and relaxed it. r²SCAN at 500 eV (PAW, Γ point, dipole correction) then relaxed it for up to 12 steps, towards 0.12 eV/Å. Atoms tagged 0 stayed where the potentials put them, and those tagged 2 moved as one body. The undoped stacks' and crystalline oxides' values were calculated beforehand in the DFT code, with the same PAW files. A threshold shift is the vacuum step of a blank, which is the same stack with a layer of HfO₂, less this stack's.", "check_against_measurements": "This method missed its check: for six elements, differences between mean shifts were 0.32 V off, where 0.25 was allowed and predicting no change gives 0.44. That supports a large change's direction, and not its size. The other quantities are unchecked. No measured shift was compared for Ag. No measured shift was compared for Mo.", "limits": "There is no silicon channel, gate metal or fixed charge, and the layer was put at the interface by hand. The potentials have no explicit long-range electrostatics. PET-MAD's energies favour large dipoles more than r²SCAN's do, so it probably exaggerates differences between layers. The slab's free faces can set its gap. The melt's height is fixed by an assumed volume for each oxide, which the added thickness mostly repeats.", "note": "This is one small glass. Its step scatters from glass to glass by 0.6 to 1.2 V, depending on the layer, so only the mean of many is a prediction. A state's shares are as the DFT code divides it among the atoms, and another division would give other shares.", "zero_of_the_shifts": "The blank only adds HfO₂ to HfO₂, which should shift nothing, yet its vacuum step lies 0.26 ± 0.05 V from that of the stack with no layer, for an unknown cause. So the zero of these shifts is unsure by about that much, and those from the blank were mostly more negative than the measured ones.", "threshold_shift_of_all_cells_V": {"mean": -0.892, "standard_error": 0.084, "cells": 124, "mean_from_the_stack_with_no_layer": -0.617}, "r2SCAN": {"vacuum_step_hafnia_less_silica_eV": -1.054, "slab_gap_eV": 1.573, "highest_filled_state_shares": {"O": 0.34, "Si": 0.02, "Hf": 0.0, "Ag": 0.63, "Mo": 0.0}, "lowest_empty_state_shares": {"O": 0.35, "Si": 0.01, "Hf": 0.05, "Ag": 0.0, "Mo": 0.59}, "threshold_shift_V": -0.554, "largest_force_left_eV_per_angstrom": 0.096, "dopants": {"Ag": {"effective_coordination_number": 2.04, "oxygen_bond_angstrom": 2.111, "share_of_its_oxygens_on_Si": 0.78, "share_of_its_oxygens_on_Hf": 0.44}, "Mo": {"effective_coordination_number": 4.13, "oxygen_bond_angstrom": 1.797, "share_of_its_oxygens_on_Si": 0.22, "share_of_its_oxygens_on_Hf": 0.56}}, "Si_O_Si_bridges": 42, "oxygens_on_one_Si": 12, "O_O_bonds": 0}, "structure_from_the_learned_potentials": {"cell_angstrom": [10.5, 10.5, 29.0], "elements": "O O O Si O Si O Si O O O Si Si O Si O Si O O Si O O O Si Si O O O Si Si O Si O Si O Si O Si O Si O O Si O Si O O O O Si O O O O O O O O O O Si O Si O Si O O O O O Si O Hf Hf O Hf O O O O O O Hf O Hf Hf O Hf O Hf O O O O O Hf Hf Hf O O Hf O Hf O O O O Hf Hf O O O Hf O O O Hf O O Hf O O O Hf O O O O O O Hf O Hf O O O Hf O O Hf O O Hf O Ag O O O O O Ag Ag Ag O Ag Mo O O Ag Mo O", "tags": "11101001101000111110100100000011100101010110010010110101001111001000111022211212212212111122111211121212112121212212112221222121211121221212122111111111111111111", "positions_angstrom": [[2.478, 5.881, 9.913], [2.101, 2.092, 15.693], [4.658, 0.178, 9.842], [3.048, 6.274, 8.49], [5.83, 5.933, 9.911], [3.704, 4.766, 6.024], [3.866, 1.414, 7.535], [5.32, 9.524, 10.835], [7.47, 8.04, 15.699], [5.513, 8.206, 5.41], [9.958, 9.191, 16.849], [8.765, 9.824, 6.342], [5.03, 0.634, 8.352], [2.208, 0.648, 5.586], [2.542, 9.132, 11.498], [6.111, 10.211, 12.045], [5.659, 7.278, 9.041], [5.492, 2.333, 17.837], [8.341, 1.524, 9.934], [8.962, 6.721, 6.534], [7.492, 9.71, 17.388], [8.94, 5.704, 7.813], [10.147, 10.12, 5.498], [2.128, 6.359, 12.875], [7.987, 1.631, 8.329], [7.657, 6.452, 5.563], [0.04, 3.918, 8.97], [5.44, 9.821, 7.46], [5.764, 9.775, 5.853], [8.961, 4.293, 8.61], [4.094, 8.638, 11.414], [8.853, 1.049, 14.137], [10.204, 10.307, 10.166], [3.611, 1.467, 5.934], [2.461, 5.691, 5.421], [8.516, 9.234, 16.168], [8.666, 0.412, 7.532], [9.497, 1.038, 10.981], [1.766, 6.825, 7.668], [1.034, 10.311, 9.171], [6.324, 6.992, 7.607], [8.065, 4.476, 9.944], [2.38, 4.849, 11.098], [6.371, 1.542, 8.402], [6.106, 6.777, 6.002], [10.202, 1.637, 14.86], [8.414, 3.063, 7.68], [5.112, 5.533, 5.598], [2.001, 9.268, 9.951], [1.471, 6.856, 6.059], [6.224, 8.541, 9.888], [1.327, 1.436, 9.017], [4.819, 0.511, 5.258], [3.389, 5.428, 12.278], [8.879, 8.308, 6.938], [5.94, 3.87, 11.492], [3.632, 4.993, 7.645], [3.628, 3.132, 5.612], [1.902, 7.849, 12.364], [10.495, 2.316, 11.097], [0.532, 2.132, 16.167], [7.619, 2.024, 14.508], [1.202, 9.896, 6.004], [1.726, 8.403, 5.525], [6.811, 5.06, 10.874], [1.096, 9.805, 7.609], [4.09, 7.516, 8.688], [7.354, 10.024, 5.526], [7.477, 6.018, 12.001], [2.241, 3.386, 10.51], [0.885, 2.768, 9.824], [10.402, 6.494, 5.792], [4.054, 9.386, 23.308], [9.311, 9.381, 23.32], [5.201, 0.633, 23.742], [5.752, 8.621, 16.825], [9.856, 6.342, 16.057], [0.275, 2.381, 21.924], [1.644, 4.196, 20.154], [5.526, 5.885, 21.923], [5.197, 4.136, 23.738], [6.896, 7.576, 20.157], [4.05, 5.882, 23.308], [8.057, 2.381, 21.737], [6.89, 2.847, 16.185], [1.392, 0.633, 22.206], [6.562, 3.866, 20.005], [0.257, 9.834, 18.594], [8.062, 2.104, 17.504], [9.655, 6.51, 19.911], [0.278, 9.383, 21.925], [8.052, 5.884, 21.737], [9.783, 3.236, 19.39], [0.279, 5.656, 18.49], [4.186, 4.682, 19.404], [1.387, 7.632, 22.202], [5.772, 6.03, 19.341], [4.678, 2.624, 19.635], [1.173, 7.361, 20.154], [2.761, 0.638, 23.681], [3.91, 1.7, 16.641], [10.454, 7.627, 23.736], [2.502, 5.93, 19.471], [5.196, 7.633, 23.739], [2.571, 6.485, 17.411], [4.1, 0.773, 19.986], [8.015, 0.633, 23.699], [7.523, 9.499, 19.498], [4.051, 2.382, 23.31], [2.941, 2.49, 18.318], [2.8, 5.879, 21.719], [0.497, 1.274, 17.56], [1.388, 4.131, 22.203], [2.806, 9.394, 21.72], [7.895, 4.548, 16.278], [5.532, 9.386, 21.929], [8.124, 2.221, 19.467], [6.732, 0.766, 20.142], [2.757, 4.134, 23.676], [9.309, 2.378, 23.32], [0.272, 5.88, 21.92], [4.075, 7.249, 19.784], [8.012, 7.634, 23.694], [6.642, 4.134, 22.219], [10.454, 4.13, 23.738], [4.929, 2.889, 15.438], [2.804, 2.381, 21.72], [0.077, 3.657, 16.574], [2.758, 7.635, 23.671], [9.1, 0.378, 19.373], [3.69, 9.383, 19.724], [1.787, 8.73, 15.721], [9.306, 5.879, 23.319], [5.459, 9.271, 18.7], [8.011, 4.132, 23.693], [8.061, 9.391, 21.738], [1.104, 2.426, 19.297], [10.458, 0.63, 23.74], [4.721, 10.407, 16.172], [6.646, 0.634, 22.223], [1.17, 0.639, 20.1], [5.531, 2.383, 21.93], [6.641, 7.634, 22.22], [2.058, 6.169, 14.467], [7.418, 7.002, 13.857], [8.325, 5.742, 18.555], [4.32, 7.74, 15.47], [9.38, 8.366, 19.363], [2.301, 0.022, 12.174], [9.02, 0.808, 12.518], [5.13, 10.427, 13.996], [6.182, 1.804, 11.693], [2.323, 0.987, 13.915], [5.729, 6.747, 17.575], [9.515, 5.673, 12.019], [9.463, 5.115, 17.131], [8.565, 10.115, 14.808], [1.079, 5.336, 12.063], [5.095, 3.692, 13.469], [2.65, 7.3, 15.839], [2.235, 9.38, 18.437]]}, "structure_after_r2SCAN": {"cell_angstrom": [10.5, 10.5, 29.0], "elements": "O O O Si O Si O Si O O O Si Si O Si O Si O O Si O O O Si Si O O O Si Si O Si O Si O Si O Si O Si O O Si O Si O O O O Si O O O O O O O O O O Si O Si O Si O O O O O Si O Hf Hf O Hf O O O O O O Hf O Hf Hf O Hf O Hf O O O O O Hf Hf Hf O O Hf O Hf O O O O Hf Hf O O O Hf O O O Hf O O Hf O O O Hf O O O O O O Hf O Hf O O O Hf O O Hf O O Hf O Ag O O O O O Ag Ag Ag O Ag Mo O O Ag Mo O", "tags": "11101001101000111110100100000011100101010110010010110101001111001000111022211212212212111122111211121212112121212212112221222121211121221212122111111111111111111", "positions_angstrom": [[2.452, 5.877, 9.898], [2.12, 2.234, 15.522], [4.65, 0.183, 9.84], [3.048, 6.274, 8.49], [5.854, 5.976, 9.928], [3.704, 4.766, 6.024], [3.866, 1.414, 7.535], [5.332, 9.534, 10.823], [7.519, 8.104, 15.581], [5.513, 8.206, 5.41], [10.009, 9.26, 16.71], [8.765, 9.824, 6.342], [5.03, 0.634, 8.352], [2.208, 0.648, 5.586], [2.538, 9.158, 11.45], [6.182, 10.188, 12.007], [5.662, 7.292, 9.036], [5.507, 2.513, 17.661], [8.361, 1.532, 9.913], [8.962, 6.721, 6.534], [7.535, 9.804, 17.232], [8.94, 5.704, 7.813], [10.147, 10.12, 5.498], [2.094, 6.403, 12.83], [7.987, 1.631, 8.329], [7.657, 6.452, 5.563], [0.04, 3.918, 8.97], [5.44, 9.821, 7.46], [5.764, 9.775, 5.853], [8.961, 4.293, 8.61], [4.097, 8.682, 11.432], [8.852, 1.135, 14.04], [10.226, 10.307, 10.133], [3.611, 1.467, 5.934], [2.461, 5.691, 5.421], [8.564, 9.299, 16.04], [8.666, 0.412, 7.532], [9.521, 1.038, 10.939], [1.766, 6.825, 7.668], [1.057, 10.321, 9.154], [6.324, 6.992, 7.607], [8.051, 4.463, 9.932], [2.364, 4.861, 11.094], [6.371, 1.542, 8.402], [6.106, 6.777, 6.002], [10.214, 1.748, 14.703], [8.414, 3.063, 7.68], [5.112, 5.533, 5.598], [2.034, 9.267, 9.895], [1.471, 6.856, 6.059], [6.227, 8.564, 9.863], [1.345, 1.448, 8.996], [4.819, 0.511, 5.258], [3.364, 5.468, 12.261], [8.879, 8.308, 6.938], [5.773, 3.789, 11.247], [3.632, 4.993, 7.645], [3.628, 3.132, 5.612], [1.869, 7.878, 12.278], [10.515, 2.315, 11.074], [0.549, 2.268, 15.991], [7.623, 2.133, 14.36], [1.202, 9.896, 6.004], [1.726, 8.403, 5.525], [6.756, 4.985, 10.84], [1.096, 9.805, 7.609], [4.09, 7.516, 8.688], [7.354, 10.024, 5.526], [7.391, 5.745, 12.117], [2.25, 3.392, 10.512], [0.903, 2.776, 9.808], [10.402, 6.494, 5.792], [4.054, 9.565, 23.106], [9.311, 9.56, 23.118], [5.201, 0.812, 23.54], [5.78, 8.748, 16.649], [9.884, 6.473, 15.812], [0.275, 2.56, 21.722], [1.624, 4.384, 19.949], [5.527, 6.064, 21.721], [5.197, 4.314, 23.536], [6.882, 7.744, 19.963], [4.051, 6.061, 23.106], [8.057, 2.56, 21.535], [6.891, 3.015, 16.006], [1.392, 0.812, 22.004], [6.573, 4.043, 19.811], [0.268, 9.974, 18.453], [8.061, 2.24, 17.296], [9.664, 6.655, 19.697], [0.278, 9.562, 21.723], [8.052, 6.063, 21.535], [9.783, 3.403, 19.162], [0.294, 5.827, 18.258], [4.182, 4.852, 19.21], [1.387, 7.81, 22.0], [5.779, 6.188, 19.167], [4.697, 2.795, 19.457], [1.172, 7.541, 19.946], [2.761, 0.816, 23.479], [3.917, 1.854, 16.485], [10.454, 7.806, 23.534], [2.529, 6.113, 19.287], [5.197, 7.812, 23.537], [2.586, 6.799, 17.278], [4.11, 0.946, 19.817], [8.015, 0.812, 23.497], [7.519, 9.66, 19.318], [4.052, 2.561, 23.108], [2.956, 2.648, 18.154], [2.8, 6.058, 21.517], [0.507, 1.418, 17.384], [1.388, 4.31, 22.001], [2.806, 9.573, 21.518], [7.916, 4.704, 16.07], [5.532, 9.565, 21.727], [8.134, 2.378, 19.256], [6.729, 0.946, 19.94], [2.758, 4.313, 23.474], [9.309, 2.557, 23.118], [0.272, 6.059, 21.718], [4.089, 7.423, 19.626], [8.012, 7.812, 23.492], [6.642, 4.312, 22.017], [10.454, 4.309, 23.536], [4.926, 3.039, 15.274], [2.805, 2.56, 21.518], [0.1, 3.8, 16.373], [2.758, 7.814, 23.469], [9.103, 0.541, 19.178], [3.715, 9.559, 19.54], [1.856, 8.998, 15.506], [9.306, 6.058, 23.117], [5.473, 9.435, 18.507], [8.011, 4.311, 23.491], [8.061, 9.57, 21.536], [1.116, 2.599, 19.101], [10.458, 0.809, 23.538], [4.745, 10.564, 16.036], [6.647, 0.813, 22.021], [1.164, 0.822, 19.915], [5.531, 2.562, 21.728], [6.642, 7.813, 22.018], [2.024, 6.302, 14.423], [7.415, 6.886, 13.872], [8.343, 5.917, 18.339], [4.352, 7.91, 15.272], [9.372, 8.517, 19.206], [2.237, 0.057, 12.086], [9.007, 0.815, 12.445], [5.202, 10.551, 13.904], [6.223, 1.784, 11.637], [2.393, 1.087, 13.781], [5.711, 6.891, 17.397], [9.458, 5.517, 12.125], [9.497, 5.271, 16.921], [8.571, 10.213, 14.714], [1.052, 5.356, 12.04], [5.017, 3.656, 13.264], [2.67, 7.54, 15.676], [2.267, 9.581, 18.254]]}, "run_times": ["melt and quench of 2 cells with the learned potential PET-MAD, 64 runs (161 atoms): 1,907 to 6,423 s each on 4 vCPUs (AMD EPYC, Intel Xeon).", "r²SCAN relaxation, 124 runs (161 atoms): 119 to 1,151 s each on 16 vCPUs (AMD EPYC, Intel Xeon).", "HSE06 single point, 4 runs (161 atoms): 482 to 932 s each on 16 vCPUs (AMD EPYC, Intel Xeon)."]}